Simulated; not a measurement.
{"formula": "BaCdSbH", "space_group": "P4/nmm", "property": "band gap under pressure", "method": {"name": "r²SCAN+rVV10, from cells of slightly less and more volume with the shape and atoms relaxed, at 0 K", "program": "dft", "known_error": "In our tests of r²SCAN on nine mostly stiff crystals without moments, the gap's dE/d ln V was on average 1.0 eV from the measured one and its dE/dP 7 meV per GPa, though a soft crystal's error per GPa can be many times that."}, "notes": ["The remaining notes are on the crystal's structure and ground state.", "With spin–orbit coupling a gap in r²SCAN+rVV10 is usually too narrow, so it needn't be nearer the real one than the gap without."], "caution": "Some of these results are doubtful; see the notes after them.", "values": {"gap_slope_with_pressure_meV_per_GPa": -134, "gap_slope_with_log_volume_eV": 4.45, "least_direct_gap_slope_with_log_volume_eV": 4.45, "hydrostatic_bulk_modulus_GPa": 33.1}, "structure": {"origin_choice": 2, "cell": {"a": 4.66, "c": 9.205}, "sites": [["Ba", "2c", 0.25, 0.25, 0.3601], ["Cd", "2a", 0.75, 0.25, 0], ["Sb", "2c", 0.25, 0.25, 0.8052], ["H", "2b", 0.75, 0.25, 0.5]], "relaxed_in": "r²SCAN+rVV10", "starting_structure": "a calculated one, made by putting other elements into a structure from the Materials Project or the Crystallography Open Database and relaxing it with the learned potential PET-OMat"}, "ground_state": {"method": "r²SCAN+rVV10", "program": "dft", "energy_above_hull_meV_per_atom": 45, "band_gap_eV": 0.1, "band_gap_with_spin_orbit_eV": 0.0, "magnetic_order": "none"}, "notes_on_the_results": {"notes": ["With 1% less and more volume (steps of 0.01 in ln V), and the shape and atoms relaxed, the pressure changes by +0.34 and −0.32 GPa, which is a bulk modulus of 33.1 GPa. Each 1% of volume changes a by 0.11% and c by 0.77%.", "The r²SCAN+rVV10 gap changes by −45 meV when squeezed and by +44 meV when stretched, so dE/d ln V is 4.45 eV and dE/dP is −134.2 meV per GPa.", "The gap stays direct, so the least direct gap has nearly the same slope.", "Spin–orbit coupling closes the gap in r²SCAN+rVV10, so these values, which leave it out, may be far off.", "The remaining notes are on the crystal's structure and ground state.", "The crystal lies 45 meV per atom above another structure of this formula, one from our own calculations in space group P3m1.", "In r²SCAN+rVV10, a gap as narrow as this crystal's is often half the real one, or less."]}, "run_times": {"this_property": ["r²SCAN+rVV10 relaxation in a fixed cell, 5 runs (8 atoms, 192 k-points): from 6 s (1 step) to 25 s (3 steps) on 16 vCPUs (Intel Xeon), summing to 75 s.", "r²SCAN+rVV10 single point with band energies, 3 runs (8 atoms, 128 k-points, bands at 66 k-points): 17 s each on 4 vCPUs (Intel Xeon), summing to 51 s.", "Together these used 23 vCPU-minutes."]}}